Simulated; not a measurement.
{"formula": "TaNb4C5", "space_group": "Immm", "property": "surface energy and work function", "of": {"face": "(0 1 1)", "terminations": ["half a plane of Nb, with C at 0.43 Å, Nb at 0.86 Å, C at 1.29 Å, Nb at 1.73 Å, C at 2.16 Å and Nb at 2.59 Å beneath it as cut", "half a plane of Nb, with C at 0.44 Å and Ta at 0.86 Å beneath it as cut"]}, "method": {"name": "r²SCAN on a slab", "program": "dft", "known_error": "In our r²SCAN tests, work functions were 0.2 eV too low on average and up to 0.7 (37 faces of 16 crystals), and five elements' mean surface energies within 21% of measurement; compounds' are untested."}, "notes": ["The surface stress is rough: in our test on one face of a metal, it went from 0.8 to 1.9 N/m with the mesh and the thickness.", "The cut leaves half of one plane on each side, and a face that ends in a whole plane can have very different values.", "The cut breaks 28.8 Nb–Nb (3.16 to 3.17 Å), 23.0 Nb–C (2.24 to 2.25 Å), 17.3 Ta–Nb (3.17 Å) and 3.8 Ta–C (2.24 Å) bonds per nm², for the two new faces together.", "The slab's two sides differ, so its energy and stress are their means, and any pair of numbers is in the order of the terminations.", "The slab is bare and stoichiometric. A learned potential (PET-OMat) chose its cut and starting positions, from which r²SCAN relaxed it, with its middle held. A reconstruction may have been missed, and no other thickness was tried.", "The values leave out spin–orbit coupling."], "structure": {"cell": {"a": 3.164, "b": 4.479, "c": 15.839}, "sites": [["Ta", "2a", 0, 0, 0], ["Nb", "4i", 0, 0, 0.1999], ["Nb", "4i", 0, 0, 0.3994], ["C", "2d", 0.5, 0, 0.5], ["C", "4j", 0.5, 0, 0.0987], ["C", "4j", 0.5, 0, 0.2998]], "relaxed_in": "r²SCAN", "starting_structure": "a calculated one from the Alexandria database", "slab": {"atoms": 60, "thickness_A": 12.9, "surface_cell": {"a": 6.33, "b": 8.38, "gamma": 79.1}}}, "values": {"mean_surface_energy_J_per_m2": 2.29, "work_function_eV": [3.05, 3.07], "mean_tensile_surface_stress_averaged_over_directions_N_per_m": 1.3, "outer_atoms_move_out_from_slab_middle_A": [{"Nb": -0.14}, {"Nb": -0.12}]}, "ground_state": {"method": "r²SCAN", "program": "dft", "energy_above_hull_meV_per_atom": 12, "magnetic_order": "none"}, "notes_on_the_results": {"notes": ["Another cut of this face gives 2.4 J/m², as the mean of its two sides.", "Another cut of this face gives 2.15 J/m²."]}, "run_times": {"this_property": ["The learned potential PET-OMat, first guess at the structure, which DFT may not use (10 atoms): 8 s on 4 vCPUs (Intel Xeon).", "The learned potential PET-OMat, screening and relaxations of candidate slabs, 3 runs (at most 112 atoms): from 50 s (1 face) to 2.2 min (14 faces) on 16 vCPUs (AMD EPYC), summing to 4.1 min.", "r²SCAN relaxation in a fixed cell, 5 runs (cell with vacuum): from 41 s (40 atoms, 54 k-points, 6 steps) to 2.0 min (60 atoms, 30 k-points, 7 steps) on 16 vCPUs (AMD EPYC), summing to 6.0 min.", "r²SCAN single point, 8 runs: from 30 s (10 atoms, 2,016 k-points) to 1.9 min (60 atoms, 63 k-points, cell with vacuum) on 16 vCPUs (AMD EPYC), summing to 7.9 min.", "r²SCAN single point (10 atoms, 1,885 k-points): 3.1 min on 4 vCPUs (AMD EPYC 7R13).", "Together these used 5.0 vCPU-hours.", "These runs were for 5 cuts of its faces together."]}}